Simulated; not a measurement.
{"step": "H in the O vacancy → the vacancy + H on a nearby anion, in a cell of charge +1", "site": "a vacancy of O", "place": "0.1 Å into the amorphous Al₂O₃ from interface 1, amorphous InGaZn₄O₇ under amorphous Al₂O₃", "stack": "amorphous Al₂O₃ on amorphous InGaZn₄O₇", "series": ["the reactions of one O vacancy (at O255, a vacancy of O) in a stack of amorphous Al₂O₃ on amorphous InGaZn₄O₇, by the reagent", "the step H in the O vacancy → the vacancy + H on a nearby anion, in a cell of charge +1, at the O vacancy of amorphous Al₂O₃ in a stack of amorphous Al₂O₃ on amorphous InGaZn₄O₇, by its depth at interface 1, amorphous InGaZn₄O₇ under amorphous Al₂O₃"], "model": "The clean cell has 273 atoms and is 11.0 × 11.0 Å in the plane. It repeats 14 Å of amorphous InGaZn₄O₇ and 11 Å of amorphous Al₂O₃, with no vacuum. The periodic stack has 14 Å of amorphous InGaZn₄O₇ and 11 Å of amorphous Al₂O₃, with two abrupt interfaces and no hydrogen. Both glasses were melted and quenched together, with walls to keep their cations from mixing, on the learned potential NEP89, and then annealed on the learned potential PET-MAD, while a restraint kept the layers from polarising along the normal. This one was chosen from 10 that r²SCAN relaxed, by their energies, gaps, built-in fields and odd coordinations. r²SCAN aged it by keeping whichever of 490 local disturbances lowered it, and relaxed its atoms and its period at a fixed area. The disorder of so small a cell leaves a built-in field of about 0.6 V/nm in the amorphous Al₂O₃, in r²SCAN. It is one model of many possible local structures.", "method": "Plane-wave PAW DFT in our DFT code, with waves that fade out about a cutoff of 510 eV and end at 561, the one k-point (¼, ¼, ¼) and 0.01 eV of Gaussian smearing. A model of springs sketched routes for this step, with its possible partners and the sides from which they meet. A learned potential followed those, and proposed 4 routes. The meta-GGA r²SCAN took a single point at each one's top, and relaxed the ends of the lowest 2, with all atoms free in a fixed lattice. It ran a climbing-image nudged elastic band of five inner images on 1 of them. The screened hybrid HSE06 then relaxed that route's ends and band again. The values in the double range-separated hybrid HISS are single points on HSE06's structures. A charge's periodic images are removed by this study's own solution of Komsa and Pasquarello's model for layered dielectrics. A band edge is the bulk's in the same functional, lined up by the potential in its layer. Every functional's start, top and end were solved with a search for lower electronic states. This is one step at one site of one model, and another mechanism can be lower. The energies have no vibrations, tunnelling or temperature.", "known_errors": "Against 10 measured activation energies of H₂'s reaction with dangling bonds and of the H's loss, with zero-point terms, HSE06 was 0.35 eV off on average (16% of their size). That missed our marks, but beat predicting no change between like cases. The others' mean misses were: HISS 0.36 eV (17%), r²SCAN 0.39 eV (18%). At the Si and Ge of a channel, its barriers counted from H₂ in the gas were on average 0.33 eV too low (21%), and its energies to free an H atom 0.48 eV too high (18%). Some of the measured barriers count from H₂ dissolved in the oxide, which could move that first error by 0.1 eV (6%) either way. Those are all in Si, SiGe, SiC or SiO₂, and no other material's, passivant's or step's energy was checked. In 162 cases drawn at random, a wider search from another seed found a top over 0.1 eV lower in r²SCAN for 11, by up to 1.05 eV (65% of its barrier). In 124 cases, VASP's r²SCAN barrier on the same structures differed by 0.01 eV on average (0.9%).", "conventions": "The reaction energy is the end's less the start's. Each is this route's own local minimum, with the reactants or the products side by side, and their lowest form can lie well under it. Atoms keep their numbers in the clean stack, but for added ones and the site's own H, which follow those, and z runs across the layers. Each near atom is given in one periodic image, so a bond may cross the cell's edge. An IAO charge is an atom's charge in our DFT code's intrinsic atomic orbitals. This thin cell's gap is wider than the bulk's, so it can hold a carrier on atoms that it would leave in a thick layer.", "bonds_in_HSE06": {"broken": ["Zn34–O215", "Zn34–O222", "Zn34–H274", "Al146–H274"], "formed": ["Zn34–O143", "Zn34–Al146", "O228–H274"]}, "barrier_eV": {"HSE06": 1.52, "HISS": 1.75, "r²SCAN": 1.47}, "reverse_barrier_eV": {"HSE06": 0.99, "HISS": 1.08, "r²SCAN": 0.94}, "reaction_energy_eV": {"HSE06": 0.53, "HISS": 0.67, "r²SCAN": 0.53}, "agreement_of_the_functionals": {"spread_of_the_barrier": "0.28 eV, or 18% of HSE06's barrier", "all_give_the_reaction_energy_one_sign": true}, "paths": {"HSE06": {"distance_along_it_angstrom": [0.0, 0.65, 1.33, 2.0, 2.59, 3.06, 3.63], "uncorrected_energy_eV": [0.0, 0.11, 0.62, 1.53, 0.92, 0.64, 0.51], "lengths_angstrom": {"Zn34–O143": [2.64, 2.19, 2.05, 2.08, 2.09, 2.09, 2.09], "Zn34–Al146": [3.67, 3.49, 3.25, 3.02, 2.9, 2.84, 2.82], "Zn34–O215": [2.06, 2.1, 2.38, 2.58, 2.73, 2.82, 2.86], "Zn34–O222": [2.11, 2.52, 2.79, 2.9, 2.98, 3.01, 2.99], "Zn34–H274": [1.76, 1.68, 1.6, 1.86, 2.38, 2.81, 3.15], "Al144–H274": [2.23, 2.29, 2.18, 2.02, 2.19, 2.41, 2.52], "Al146–H274": [1.93, 1.84, 1.97, 2.2, 2.36, 2.45, 2.55], "O228–H274": [2.63, 2.49, 2.03, 1.32, 0.98, 0.97, 0.97]}}, "r²SCAN": {"distance_along_it_angstrom": [0.0, 0.6, 1.36, 1.97, 2.47, 3.09, 3.59], "uncorrected_energy_eV": [0.0, 0.1, 0.69, 1.47, 1.0, 0.62, 0.52], "lengths_angstrom": {"Zn34–O143": [2.57, 2.2, 2.03, 2.08, 2.09, 2.09, 2.09], "Zn34–Al146": [3.64, 3.49, 3.2, 3.0, 2.9, 2.82, 2.81], "Zn34–O215": [2.07, 2.09, 2.46, 2.62, 2.75, 2.86, 2.89], "Zn34–O222": [2.14, 2.51, 2.83, 2.91, 2.99, 3.01, 3.0], "Zn34–H274": [1.74, 1.66, 1.58, 1.85, 2.3, 2.87, 3.15], "Al144–H274": [2.24, 2.3, 2.17, 2.02, 2.15, 2.45, 2.53], "Al146–H274": [1.93, 1.85, 2.01, 2.22, 2.36, 2.48, 2.57], "O228–H274": [2.64, 2.5, 1.99, 1.32, 1.0, 0.97, 0.98]}}}, "hydrogen's_vibrations_in_r²SCAN": {"moving_atoms_with_all_others_held": ["H274"], "harmonic_modes_per_cm": {"start": [696, 846, 1374], "top": ["1178i", 1141, 1168], "end": [884, 961, 3392]}, "zero_point_energy_to_add_eV": {"barrier": {"H": -0.038, "D": -0.027}, "reverse_barrier": {"H": -0.182, "D": -0.128}, "reaction_energy": {"H": 0.144, "D": 0.102}}}, "rates": {"about": "Estimates as (kT/h) exp(−barrier/kT), with any zero-point term above, and with no entropy or tunnelling. They are for atoms that already lie as at that end, so the supply of a reactant isn't in them. A barrier under 0.15 eV has none, nor has a path with no top between its ends, or an end that is held or that lies over a dip. The isotope ratio is from the harmonic partition functions of the modes above. An error of 0.1 eV is a factor of 18 at 125 °C, and of 6 at 400 °C.", "forward at 125 °C": {"log10_per_second": {"HSE06": -5.8, "HISS": -8.8, "r²SCAN": -5.2}, "spread_in_decades": 3.6, "rate_over_that_with_D_for_every_moving_H": 1.6}, "forward at 400 °C": {"log10_per_second": {"HSE06": 2.1, "HISS": 0.3, "r²SCAN": 2.4}, "spread_in_decades": 2.1, "rate_over_that_with_D_for_every_moving_H": 1.5}, "reverse at 125 °C": {"log10_per_second": {"HSE06": 2.7, "HISS": 1.6, "r²SCAN": 3.3}, "spread_in_decades": 1.7, "rate_over_that_with_D_for_every_moving_H": 4.9}, "reverse at 400 °C": {"log10_per_second": {"HSE06": 7.1, "HISS": 6.4, "r²SCAN": 7.5}, "spread_in_decades": 1.1, "rate_over_that_with_D_for_every_moving_H": 2.7}}, "electrons_in_HSE06": {"gap of amorphous InGaZn₄O₇, eV": 2.47, "start": {"iao_charges": {"H274": -0.4, "Al146": 1.19, "Al144": 1.18, "Zn34": 1.52, "Zn24": 1.55, "O228": -0.92}}, "top": {"iao_charges": {"H274": 0.05, "Al146": 1.0, "Al144": 1.18, "Zn34": 1.21, "Zn24": 1.53, "O228": -0.85}, "localised orbitals over the valence edge of amorphous InGaZn₄O₇": [{"eV": 0.63, "spin": "both", "filling": 1.0, "largest_shares": {"H274": 0.21, "Zn34": 0.18, "O228": 0.18, "Al146": 0.06}}]}, "end": {"iao_charges": {"H274": 0.39, "Al146": 0.85, "Al144": 1.08, "Zn34": 1.08, "Zn24": 1.52, "O228": -0.74}, "localised orbitals over the valence edge of amorphous InGaZn₄O₇": [{"eV": 0.97, "spin": "both", "filling": 1.0, "largest_shares": {"Zn34": 0.33, "Al146": 0.13, "O203": 0.07, "O101": 0.05}}]}}, "ends_in_HSE06": {"start": [{"atom": "H274", "bonds_angstrom": {"Zn34": 1.765, "Al146": 1.933}, "bond_angles_degrees": [165.9]}, {"atom": "Al146", "bonds_angstrom": {"O245": 1.776, "O269": 1.853, "O101": 1.876, "O78": 1.912, "H274": 1.933}}, {"atom": "Al144", "bonds_angstrom": {"O216": 1.749, "O228": 1.823, "O273": 1.827, "O222": 1.928, "O101": 1.955}}, {"atom": "Zn34", "bonds_angstrom": {"H274": 1.765, "O203": 1.94, "O215": 2.061, "O222": 2.114}, "bond_angles_degrees": [75.4, 90.5, 96.9, 97.6, 115.3, 146.1]}, {"atom": "Zn24", "bonds_angstrom": {"O203": 1.895, "O247": 1.973, "O104": 2.062, "O237": 2.162, "O273": 2.188}}, {"atom": "O228", "bonds_angstrom": {"Al144": 1.823, "Al149": 1.823, "Al168": 1.827}, "bond_angles_degrees": [86.1, 106.7, 124.6]}], "end": [{"atom": "H274", "bonds_angstrom": {"O228": 0.973}}, {"atom": "Al146", "bonds_angstrom": {"O245": 1.828, "O269": 1.869, "O101": 1.917, "O78": 1.927, "Zn34": 2.819}}, {"atom": "Al144", "bonds_angstrom": {"O216": 1.776, "O273": 1.824, "O222": 1.897, "O228": 1.918, "O101": 1.938, "Zn34": 2.761}}, {"atom": "Zn34", "bonds_angstrom": {"O203": 1.999, "O143": 2.094, "Al144": 2.761, "Al146": 2.819}, "bond_angles_degrees": [66.6, 83.0, 94.6, 110.8, 127.6, 173.5]}, {"atom": "Zn24", "bonds_angstrom": {"O203": 1.91, "O247": 1.94, "O104": 2.076, "O273": 2.149, "O237": 2.221}}, {"atom": "O228", "bonds_angstrom": {"H274": 0.973, "Al149": 1.893, "Al144": 1.918, "Al168": 2.06}, "bond_angles_degrees": [85.9, 98.3, 109.4, 117.3, 119.0, 121.8]}]}, "near_atoms_in_HSE06_angstrom": {"start": {"H274": [-0.84, -0.72, -0.65], "O228": [0.5, 0.44, 1.29], "Zn34": [0.44, -1.93, -0.65], "Al144": [-0.78, -0.83, 1.57], "Al146": [-1.89, 0.9, -0.75], "O101": [-2.06, 0.56, 1.09], "Al168": [2.11, -0.43, 1.31], "O245": [-0.81, 2.31, -0.85], "O222": [0.76, -1.99, 1.44], "O215": [2.35, -1.19, -0.38], "Al149": [-0.22, 1.3, 2.73], "Zn61": [0.92, 2.6, -1.76], "O273": [-2.17, -2.01, 1.52], "O78": [-2.1, 0.46, -2.6], "O216": [-0.72, -0.45, 3.28], "O70": [2.92, 1.19, 1.47], "O203": [-0.7, -3.49, -0.54], "Zn24": [-2.38, -2.61, -0.58], "Zn53": [-0.32, -0.14, -3.57], "O257": [-0.66, 3.12, 1.83], "O143": [-0.13, -2.06, -3.22], "Al163": [-0.97, 3.71, 0.2], "O232": [1.26, 1.34, 3.72], "O104": [-3.9, -1.24, -0.32], "Al179": [-2.14, -3.25, 2.82]}, "top, those over 0.1 Å from the start": {"H274": [0.0, 0.0, 0.0], "O228": [0.48, 0.39, 1.17], "Zn34": [-0.06, -1.49, -1.12], "Al144": [-0.68, -1.0, 1.62], "Al168": [2.15, -0.53, 1.29], "O222": [0.88, -1.97, 1.59], "Al149": [-0.33, 1.28, 2.64], "O203": [-0.66, -3.29, -0.59], "Zn53": [-0.3, -0.03, -3.65], "O143": [-0.09, -1.96, -3.14], "O232": [1.19, 1.29, 3.63]}, "end, those over 0.1 Å from the start": {"H274": [0.3, 1.14, 0.47], "O228": [0.46, 0.55, 1.23], "Zn34": [-0.27, -1.5, -1.15], "Al146": [-1.87, 0.8, -0.81], "Al168": [2.21, -0.55, 1.29], "O245": [-0.72, 2.21, -0.76], "O222": [0.86, -1.85, 1.6], "O215": [2.46, -1.18, -0.37], "O78": [-2.13, 0.5, -2.7], "O203": [-0.67, -3.36, -0.54], "Zn24": [-2.44, -2.66, -0.51], "Zn53": [-0.32, -0.06, -3.63], "O104": [-4.0, -1.3, -0.28]}}, "run_times": ["r²SCAN relaxation in our DFT code (273 atoms): 41 s on 16 vCPUs (AMD EPYC).", "r²SCAN single point with a search for lower states in our DFT code, 4 runs (273 atoms): 127 to 156 s each on 16 vCPUs (AMD EPYC).", "sketches of the reaction's routes from a model of springs: 3 s on 2 vCPUs (AMD EPYC).", "searches for saddles and their ends with a learned potential, and not DFT (273 atoms): 58 s on one shared H100.", "r²SCAN single point in our DFT code, 4 runs (273 atoms): 37 to 41 s each on 16 vCPUs (AMD EPYC).", "r²SCAN relaxation of a reaction's end in our DFT code, 4 runs (273 atoms): 81 to 137 s each on 16 vCPUs (AMD EPYC, Intel Xeon).", "r²SCAN elastic band in our DFT code (273 atoms): 628 s on 16 vCPUs (AMD EPYC).", "HSE06 relaxation in our DFT code (273 atoms): 400 s on 16 vCPUs (AMD EPYC).", "HSE06 single point with a search for lower states in our DFT code (273 atoms): 607 s on 32 vCPUs (AMD EPYC).", "HSE06 relaxation of a reaction's end in our DFT code (273 atoms): 390 s on 16 vCPUs (AMD EPYC).", "HSE06 relaxation of a reaction's end in our DFT code (273 atoms): 16 s on one H200.", "HSE06 elastic band in our DFT code (273 atoms): 125 s on one H200.", "HSE06 single point with a search for lower states in our DFT code, 2 runs (273 atoms): 40 to 47 s each on one H100.", "HSE06 single point with a search for lower states in our DFT code (273 atoms): 37 s on one H200.", "HISS single point with a search for lower states in our DFT code, 2 runs (273 atoms): 54 to 66 s each on one H200.", "HISS single point with a search for lower states in our DFT code (273 atoms): 625 s on 32 vCPUs (AMD EPYC).", "HISS single point with a search for lower states in our DFT code (273 atoms): 66 s on one H100.", "r²SCAN displacements of hydrogen in our DFT code, 3 runs (273 atoms): 139 to 160 s each on 16 vCPUs (AMD EPYC)."]}